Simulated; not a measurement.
{"formula": "Nb2MoB6", "space_group": "P6/mmm", "property": "a calculation that gave no result", "of": {"calculation": "magnetocrystalline anisotropy", "settings": {"functional": "r2SCAN", "self-consistent": false}}, "method": {"name": "magnetocrystalline anisotropy, for the crystal as relaxed in r²SCAN", "program": "dft"}, "caution": "The crystal's structure or ground state is in some doubt; see the notes after the results.", "structure": {"cell": {"a": 5.314, "c": 3.343}, "sites": [["Nb", "2c", "1/3", "2/3", 0], ["Mo", "1a", 0, 0, 0], ["B", "6k", 0.3316, 0, 0.5]], "relaxed_in": "r²SCAN", "starting_structure": "a calculated one from the Alexandria database"}, "ground_state": {"method": "r²SCAN", "program": "dft", "energy_above_hull_meV_per_atom": 70, "magnetic_order": "antiferromagnetic", "kind_of_order_is_decided_in_this_method": false}, "notes_on_the_results": {"notes": ["The anisotropy is not settled, since the spins' response to spin–orbit coupling could not be solved.", "The remaining notes are on the crystal's structure and ground state.", "The magnetic order is undecided, since the lowest states are too close to rank with confidence. DFT often gives a metal weak moments that the real one lacks, so this one's may not be real."]}, "run_times": {"this_calculation": ["r²SCAN single point with force-theorem magnetic anisotropy, stopped by an error (18 atoms, 240 k-points, spin-polarised): 37 s on 16 vCPUs (AMD EPYC)."]}}